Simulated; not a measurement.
{"formula": "PbTe", "space_group": "Fm-3m", "property": "the elastic constants, and the bulk, shear and Young's moduli", "method": {"name": "small strains, starting from the crystal as relaxed in r²SCAN", "program": "our DFT code", "run_in": "r²SCAN", "as_run": ["Our DFT code strained the relaxed crystal, in r²SCAN."], "in_general": "The cell is strained slightly along each independent direction, its atoms are relaxed, and the elastic constants are read from the stresses, in the ground state's own method and magnetic order. The moduli are Hill's means for a dense polycrystal at 0 K. They say how a perfect crystal gives at first, and nothing of when it yields or breaks. Our DFT code, VASP or ABINIT gives the forces and stresses, and our own scripts fit the constants to them. Outside our DFT code they also relax the atoms, and they correct VASP's stress for its cutoff."}, "notes": ["Our DFT code strained the relaxed crystal, in r²SCAN."], "caution": "Some of these results are doubtful; see the notes after them.", "structure": {"cell": {"a": 6.536}, "sites": [["Pb", "4a", 0, 0, 0], ["Te", "4b", 0.5, 0.5, 0.5]], "relaxed_in": "r²SCAN", "starting_structure": "a measured one from the Crystallography Open Database"}, "values": {"bulk_modulus_in_GPa": 42, "shear_modulus_in_GPa": 26, "Young's_modulus_in_GPa": 65}, "notes_on_the_results": {"notes": ["Elastic constants in GPa (atoms relaxed under strains of about 1%): C₁₁ = 115, C₁₂ = 5.9, C₄₄ = 15.4.", "A polycrystal, by Hill's mean: bulk modulus 42.1 GPa, shear modulus 26.3 GPa, Young's modulus 65.3 GPa, Poisson's ratio 0.24. The crystal is so anisotropic that the mean is only a rough guide, since Reuss's and Voigt's bounds put the shear modulus between 21.6 and 31.0 GPa."]}, "run_times": {"this_calculation": ["Our DFT code, r²SCAN relaxation in a fixed cell for the elastic constants, 2 runs (2 atoms, 7×7×7 k-mesh, 1 step): 4 to 5 s each on 4 vCPUs (Intel Xeon)."]}}